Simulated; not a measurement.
{"property": "XPS core-level shifts at a defect", "host": "α-Al₂O₃", "formula": "Al2O3", "space_group": "R-3c", "defect": "C on a site of O next to an interstitial Cu", "symbol": "C_O–Cu_i(-1)", "charge": -1, "series": ["Core-level shifts of C in α-Al₂O₃", "Core-level shifts of Cu in α-Al₂O₃", "Core-level shifts of the host's atoms around a guest on a site of O next to an interstitial Cu in α-Al₂O₃"], "method": "Every value is calculated by DFT, and not measured, in the plane-wave PAW program VASP 6.6.1. The cell has 190 sites, on a lattice from r²SCAN in our DFT code, with one mean-value k-point, a cutoff of 410 eV, a finer grid for the density than usual and the PAW files Al_GW, C, Cu and O. The start is the lowest state of this charge in an earlier search of many sites, shapes and spins, in r²SCAN and HSE06. Its relaxation is in the meta-GGA r²SCAN, as a closed shell. That state's bonds, charges and core levels are used to choose at most three atoms, within 5.5 Å of the defect. On that structure, r²SCAN, the screened hybrid HSE06 and the GGA PBEsol give each one's binding energy as the difference of two total energies (ΔSCF), without and with a whole core hole. Its electron leaves the cell, the valence electrons relax, and the atoms and the other core electrons are held. The hole has no spin, and there is no spin–orbit coupling. Such an energy holds a constant of the PAW file, so only its shift is given, from a reference in the same supercell. Our own code aligns each cell with the perfect one by its far atoms' core levels, and takes out the potential of a charged defect's images, as Kumagai and Oba's point charges (Phys. Rev. B 89, 195205) in the crystal's calculated static permittivity. Bader charges are from critic2, with the smooth valence density summed in the whole density's basins, so they can differ from all-electron ones. The warm-ups start from neutral atoms' density, which in a charged cell draws a harmless warning from VASP's mixer (BRMIX).", "definitions": "A positive shift is to a higher binding energy. It's that between two peaks of one sample, with one Fermi level, in the limit of few defects. A defect that moves the Fermi level also moves all the peaks together, which isn't counted. A charged defect's own potential is counted, with no screening by free carriers or by a nearby defect of the other sign. The initial-state part is from the Kohn–Sham core level in the ground state, and the screening part is the rest, which is negative where the electrons screen the hole better than at the reference. The final state is the one that an SCF with a closed shell reached, and there are no satellites, widths or intensities. Few atoms lie beside a dilute defect, so a shift doesn't show that its peak could be seen. A small v is a vacancy.", "lab_check": "This method missed its lab check, whose mark was a mean miss of 25%. On 36 shifts of a host's atom with one or two known bonds changed, r²SCAN's mean miss was 0.63 eV, or 56% of the measured shifts' mean size (59% in HSE06 and 52% in PBEsol). Of the 34 that were measured at 0.3 eV or more, it gave 33 the right sign and 1 almost no shift, but it gave the smaller shift of Si–H in silicon the wrong sign. All are lines of O, C, Si, Ge or As, so no metal's line was checked, and none was measured at a lone defect in a bulk crystal. They are of the same bond at a surface, at an interface or in a film, where its strain, screening and charge differ. Our shift was too large in 13 of the 14 where our defect was charged (mostly O–H), and too small in 15 of the 22 where it was neutral. On 6 shifts between two forms of a guest, mostly in heavily doped or implanted samples, r²SCAN's mean miss was 2.55 eV (89%), with every sign right. Most of that miss is from two shifts in SiO₂ between forms of opposite charge, which it made about 2.5 times too large.", "known_error": "In our tests in r²SCAN, a cell about twice as large moved 35 shifts at 16 charged defects by a mean 0.02 eV (1.5% of their mean size) and at most 0.08, and 12 shifts at 6 neutral ones by a mean 0.04 eV (6%) and at most 0.15, at a deep defect in silicon. A cutoff of 600 eV with harder PAW files for the light elements moved 20 shifts by a mean 0.01 eV (0.7%). Like atoms' core levels in the perfect cells differ by up to 0.04 eV, and mostly by under 0.01, so a shift of under 0.1 eV means little. Searching 61 defects again, with three times the random moves, found a lower state at 7 of their 183 stable charges (4%).", "notes": ["In our tests on a few gas molecules, the frozen core of this PAW file for Al put two Al 2p shifts a mean 0.15 eV (12%) off all-electron ΔSCF's in PySCF."], "lines": [{"line": "C 1s", "atom": "C1", "which": "the defect's own C", "neighbours_in_r²SCAN": "4 Al at 1.86 to 1.95 Å and 1 Cu at 1.89 Å", "Bader_charge_in_r²SCAN_e": -2.63, "against": "the line of C_Al(+1) in the same crystal", "note": "With the hole in the reference the lowest empty level lies only 0.16 eV in r²SCAN and 0.13 eV in PBEsol above the highest filled one, at this k-point. So some charge may have fallen towards that hole, or another final state may lie close by, and this shift is less sure.", "shift_eV": {"r²SCAN": -12.85, "HSE06": -13.14, "PBEsol": -11.9}, "agreement_between_methods": "The three methods agree on the sign. They span 1.24 eV, or 10% of their mean size.", "parts_in_r²SCAN_eV": {"initial_state": -12.1, "screening": -0.75}, "alignment_and_images_included_in_r²SCAN_eV": -0.54, "reference_sites_in_r²SCAN": [{"neighbours": "3 O at 1.30 Å", "Bader_charge_e": 2.35}]}, {"line": "Cu 2p", "atom": "Cu2", "which": "the defect's own Cu", "neighbours_in_r²SCAN": "1 C at 1.89 Å, 5 O at 2.02 to 2.32 Å and 2 Al at 2.16 to 2.21 Å", "Bader_charge_in_r²SCAN_e": 0.34, "against": "the line of Cu_Al(-2) in the same crystal", "shift_eV": {"r²SCAN": 1.57, "HSE06": 1.58, "PBEsol": 1.56}, "agreement_between_methods": "The three methods agree on the sign. They span 0.02 eV, or 1% of their mean size.", "parts_in_r²SCAN_eV": {"initial_state": 2.04, "screening": -0.47}, "alignment_and_images_included_in_r²SCAN_eV": 0.44, "reference_sites_in_r²SCAN": [{"neighbours": "3 O at 1.93 Å", "Bader_charge_e": 0.68}]}, {"line": "Al 2p", "atom": "Al3", "which": "the Al whose bonds the defect changes most, or one of several such, which is on or near a site of its own, 1.9 Å from the nearest part of the defect", "neighbours_in_r²SCAN": "5 O at 1.84 to 2.30 Å and 1 C at 1.86 Å", "Bader_charge_in_r²SCAN_e": 2.46, "against": "the line of Al in the perfect crystal", "shift_eV": {"r²SCAN": -1.72, "HSE06": -1.68, "PBEsol": -1.61}, "agreement_between_methods": "The three methods agree on the sign. They span 0.11 eV, or 7% of their mean size.", "parts_in_r²SCAN_eV": {"initial_state": -1.43, "screening": -0.29}, "alignment_and_images_included_in_r²SCAN_eV": -0.24, "reference_sites_in_r²SCAN": [{"neighbours": "6 O at 1.86 to 1.97 Å", "Bader_charge_e": 2.52}]}], "structure_in_r²SCAN": {"shape": "One C lies on a 4-fold site of O, with 4 Al at 1.86 to 1.95 Å and 1 Cu at 1.89 Å. One Cu lies between the sites, with 1 C at 1.89 Å, 5 O at 2.02 to 2.32 Å and 3 Al at 2.16 to 2.59 Å. Those two atoms are 1.89 Å apart.", "largest_force_eV_per_Å": 0.03, "triplet_above_the_closed_shell_at_this_structure_and_k_point_eV": 3.97, "nearest_and_most_shifted_atoms": {"columns": "atom, x, y and z (Å from the defect's middle), Bader charge (e), and initial-state shift (eV; Al 2p, C 1s, Cu 2p and O 1s) from its own site in the perfect crystal, or for one of the defect's own atoms from its reference", "rows": ["C1 -0.260 0.717 -0.555 -2.63 -12.10", "Cu2 0.260 -0.716 0.555 +0.34 +2.04", "Al3 -1.934 0.618 0.256 +2.46 -1.43", "Al4 0.505 1.935 -1.794 +2.49 -1.33", "Al5 0.529 -0.698 -1.588 +2.45 -1.38", "Al6 0.441 1.929 0.804 +2.48 -1.28", "O7 -1.232 -0.824 1.907 -1.63 -0.43", "O8 -0.477 -2.358 -0.535 -1.65 -0.52", "O9 1.256 -2.284 1.707 -1.66 +0.08", "O10 1.496 0.620 1.811 -1.67 -0.48", "Al11 0.528 -0.797 2.752 +2.50 -0.21", "O12 2.300 -0.920 -0.534 -1.68 -0.53", "O13 -0.225 3.330 -0.500 -1.69 -0.89", "O14 2.065 1.995 -0.472 -1.69 -0.91", "Al15 -1.914 -2.217 0.856 +2.52 -0.25", "O16 -1.159 2.117 -2.717 -1.69 -0.59", "O17 -1.177 1.852 1.769 -1.69 -0.77"]}, "references": {"C_Al(+1)": "One C lies 0.86 Å from a 6-fold site of Al, with 3 O at 1.30 Å.", "Cu_Al(-2)": "One Cu lies 0.54 Å from a 6-fold site of Al, with 3 O at 1.93 Å."}, "primitive_cell_Å": ["-4.7596 0.0000 0.0000", "2.3798 -4.1219 0.0000", "-2.3798 1.3740 4.3321"], "supercell_matrix": [[-2, -3, -1], [0, 2, -1], [3, 0, -1]], "nearest_image_Å": 12.7}, "run_times": ["r²SCAN relaxation in VASP, with core levels and a triplet's single point, 3 runs (190 to 191 atoms): 979 to 1,253 s each on 16 vCPUs (AMD EPYC, Intel Xeon).", "r²SCAN relaxation of the perfect cell in VASP, with core levels (190 atoms): 185 s on 16 vCPUs (Intel Xeon).", "r²SCAN single point in VASP, and its Bader charges in critic2, 4 runs (190 to 191 atoms): 337 to 443 s each on 16 vCPUs (AMD EPYC, Intel Xeon).", "r²SCAN single points without a core hole and with each, in VASP, from a semilocal warm-up, 5 runs (190 to 191 atoms): 408 to 1,107 s each on 16 vCPUs (AMD EPYC).", "HSE06 single point without a core hole, in VASP, from a semilocal warm-up, 4 runs (190 to 191 atoms): 898 to 1,360 s each on 16 vCPUs (AMD EPYC, Intel Xeon).", "HSE06 single point with a core hole, in VASP, from a semilocal warm-up, 7 runs (190 to 191 atoms): 964 to 1,619 s each on 16 vCPUs (AMD EPYC, Intel Xeon).", "PBEsol single points without a core hole and with each, in VASP, from a semilocal warm-up, 5 runs (190 to 191 atoms): 172 to 596 s each on 16 vCPUs (AMD EPYC, Intel Xeon).", "PBEsol single point without a core hole, in VASP, from a semilocal warm-up (190 atoms): 137 s on 16 vCPUs (AMD EPYC)."]}